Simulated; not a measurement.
{"formula": "Zr2Mn3Ir", "space_group": "R-3m", "property": "magnetic ground state among collinear orders", "method": {"name": "r²SCAN", "program": "dft", "known_error": "On metals of V to Ni other than oxides and halides in our tests, it told rightly whether a magnet has a net moment or is an antiferromagnet in 82 of 96, made strong magnets' net moments 14% too large on average, and gave moments to 13 of 22 that have no magnetic order. Its competing phases and elements may have used one too. Put on one zero, their energies agreed within 0.13 meV per atom in nine of ten, but about one magnetic run in fifty ended in another state."}, "notes": ["The moments are spins alone, and a site's is that within a sphere whose radius is about 0.4 of its atom's shortest bond.", "The values with spin–orbit coupling rest on a further run, with no atom moved and the spins started along c. All the others leave it out.", "The polarisation is averaged over about 0.1 eV.", "Moments that are too large can reverse the polarisation's sign, as they do in iron.", "In our tests r²SCAN made most magnetic metals' net moments too large, a few by over half. A weak moment can be several times too large, and even a large one may not be real.", "r²SCAN's large moments on Mn made several metals' volumes over 5% too large in our tests."], "caution": "Some of these results are doubtful; see the notes after them.", "structure": {"cell": {"a": 5.131, "c": 12.894}, "sites": [["Zr", "6c", 0, 0, 0.3746], ["Mn", "9d", 0.5, 0, 0.5], ["Ir", "3a", 0, 0, 0]], "relaxed_in": "r²SCAN", "starting_structure": "a calculated one from the Alexandria database"}, "values": {"magnetic_order": "ferrimagnetic", "kind_of_order_is_decided_in_this_method": false, "net_moment_μB_per_formula_unit": 2.43, "magnetisation_T": 0.29, "site_moments_μB": {"Zr": -0.28, "Mn": [3.21, -3.16], "Ir": 0.08}, "spin_polarisation_at_fermi_level_percent": 15, "with_spin_orbit": {"sizes_of_spin_moments_μB": {"Zr": 0.28, "Mn": 3.19}, "net_spin_moment_μB_per_formula_unit": 2.47}, "without_it_on_the_same_k_points": {"sizes_of_spin_moments_μB": {"Zr": 0.28, "Mn": 3.2}, "net_spin_moment_μB_per_formula_unit": 2.44}, "list_of_orders": [{"order": "parallel spins on Mn with Zr opposed", "energy_meV_per_magnetic_atom": 0}, {"order": "the ground state's order (spins opposed in 2/3 of the Mn–Mn pairs at 2.60 Å and 2/3 at 4.50 Å)", "energy_meV_per_magnetic_atom": 10.8}, {"order": "spins opposed in 2/3 of the Mn–Mn pairs at 2.60 Å and half at 4.50 Å", "energy_meV_per_magnetic_atom": 22}, {"order": "spins opposed in 1/3 of the Mn–Mn pairs at 2.60 Å and 2/3 at 4.50 Å", "energy_meV_per_magnetic_atom": 50}]}, "ground_state": {"method": "r²SCAN", "program": "dft", "energy_above_hull_meV_per_atom": 0}, "notes_on_the_results": {"notes": ["By their coarse meshes of k-points, the list's energies can be several meV off.", "The magnetic order is undecided, since the lowest states are too close to rank with confidence. One of them has opposed spins and no net moment, and the values are for another. Spins are opposed in 2/3 of the Mn–Mn pairs at 2.57 Å.", "This is the lowest state found from nine collinear starts. The list's distances and energies, per Mn, are from rougher runs with fewer k-points, on the structure relaxed from parallel spins. With the two compared states relaxed and with the full k-points, this state lies 9.3 meV per Mn below the state whose large Mn spins are parallel. The list leaves out further states, from +51 up.", "In its magnetic order, a distortion strains the crystal by up to 1.7%, which is averaged out in the structure that is given."]}}